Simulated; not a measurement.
{"material": "amorphous SiO₂/largely crystalline HfO₂ with an oxide layer of 50% Al and 50% Ce, at 10.9×10¹⁴ cations/cm²", "family": "thinner and thicker dipole layers between amorphous silica and largely crystalline hafnia", "design": {"dopant": "Al", "codopant": "Ce", "share": 50, "cations": 12}, "added_cations_1e14_per_cm2": {"Al": 5.44, "Ce": 5.44}, "method": "Learned potentials made this structure. NEP89 quenched the two films, and PET-MAD relaxed them, and then, with every mass set to 25 u, melted the middle of the stack at 5000 K, held it at 3200 K for 4.5 ps, cooled it to 1400 K in 9 ps and then to 100 K, and relaxed it. r²SCAN at 500 eV (PAW, Γ point, dipole correction) then relaxed it for up to 12 steps, towards 0.12 eV/Å. Atoms tagged 0 stayed where the potentials put them, and those tagged 2 moved as one body. The undoped stacks' and crystalline oxides' values were calculated beforehand in the DFT code, with the same PAW files. A threshold shift is the vacuum step of a blank, which is the same stack with a layer of HfO₂, less this stack's. The blank's layer has as many cations as this one. What HSE06 adds to the blank is taken from a blank with eight. No cell was tested for whether bonds still join the silica to the hafnia.", "check_against_measurements": "At this dose the method failed its check. With La, Al and Y, mean shifts from the blank were 0.37 V off, where predicting no shift gives 0.29, though the three came out in the measured order. From the stack with no layer, which wasn't the check's zero, they were 0.20 V off. The measured values were interpolated or scaled from other doses, and the other elements and quantities are unchecked at this one. Measured with Al alone, in other stacks: +40 mV for each 10¹⁴/cm² (Suarez-Segovia et al., IEEE Electron Device Letters), and +0.12 V for 0.56 nm of its oxide (Zheng et al., IEEE Transactions on Electron Devices, 2022). No measured shift was compared for Ce.", "limits": "There is no silicon channel, gate metal or fixed charge, and the layer was put at the interface by hand. The potentials have no explicit long-range electrostatics. PET-MAD's energies favour large dipoles more than r²SCAN's do, so it probably exaggerates differences between layers. The slab's free faces can set its gap. The melt's height is fixed by an assumed volume for each oxide, which the added thickness mostly repeats.", "note": "This is one small glass. Its step scatters from glass to glass by 0.6 to 1.2 V, depending on the layer, so only the mean of many is a prediction. A state's shares are as the DFT code divides it among the atoms, and another division would give other shares.", "zero_of_the_shifts": "The blank only adds HfO₂ to HfO₂, which should shift nothing, yet its vacuum step lies 0.41 ± 0.05 V from that of the stack with no layer, for an unknown cause. So the zero of these shifts is unsure by about that much, and those from the blank were mostly more negative than the measured ones.", "threshold_shift_of_all_cells_V": {"mean": -0.475, "standard_error": 0.065, "cells": 122, "mean_from_the_stack_with_no_layer": -0.058}, "r2SCAN": {"vacuum_step_hafnia_less_silica_eV": -1.847, "slab_gap_eV": 1.376, "highest_filled_state_shares": {"Si": 0.01, "O": 0.93, "Hf": 0.03, "Al": 0.01, "Ce": 0.02}, "lowest_empty_state_shares": {"Si": 0.0, "O": 0.04, "Hf": 0.0, "Al": 0.0, "Ce": 0.95}, "threshold_shift_V": 0.394, "largest_force_left_eV_per_angstrom": 0.056, "dopants": {"Al": {"effective_coordination_number": 4.07, "oxygen_bond_angstrom": 1.786, "share_of_its_oxygens_on_Si": 0.42, "share_of_its_oxygens_on_Hf": 0.54}, "Ce": {"effective_coordination_number": 5.46, "oxygen_bond_angstrom": 2.265, "share_of_its_oxygens_on_Si": 0.29, "share_of_its_oxygens_on_Hf": 0.68}}, "Si_O_Si_bridges": 40, "oxygens_on_one_Si": 16, "O_O_bonds": 0}, "structure_from_the_learned_potentials": {"cell_angstrom": [10.5, 10.5, 30.0], "elements": "Si O O O O Si O Si O O O O O O O O Si O O O O Si Si O Si Si Si Si O O O O O O O O O Si O O O Si Si O O O Si O Si Si Si Si O O Si O O O O O O O Si Si O O Si Si O Si O O O O O O O Hf O O O O O O Hf Hf Hf Hf Hf Hf Hf O O Hf Hf Hf Hf Hf Hf Hf Hf Hf Hf O O O O O Hf O O O Hf O O Hf O O O O O O O O O O O O O Hf O O Hf O O O O O Hf O O O O O O O O O O O O Al Al O O O O Ce O O O O Ce Al Al O Al O Al Ce Ce O O Ce Ce O O", "tags": "000001100110010111111111100010001000000110111110011101001001010011111110221112121112121112222121111112212212211121221112221222122211222211122112111111111111111111111111111111111", "positions_angstrom": [[9.438, 1.567, 7.242], [3.667, 6.087, 7.401], [10.252, 8.343, 5.622], [7.912, 2.169, 7.395], [0.241, 3.894, 8.523], [0.344, 6.943, 11.576], [8.773, 4.026, 17.468], [0.986, 3.529, 7.15], [6.335, 0.138, 7.156], [7.088, 5.277, 10.95], [6.123, 0.103, 11.246], [3.45, 8.221, 8.925], [4.907, 9.695, 5.265], [1.73, 2.055, 10.572], [9.073, 8.654, 8.121], [2.702, 3.802, 12.197], [2.761, 7.508, 13.177], [6.644, 0.356, 14.771], [9.946, 7.289, 12.864], [8.98, 0.8, 16.123], [1.907, 7.039, 11.908], [5.75, 6.134, 10.785], [8.368, 4.637, 14.258], [4.246, 7.209, 16.478], [9.963, 4.85, 9.59], [6.342, 1.71, 7.512], [2.511, 9.424, 8.335], [1.383, 8.343, 5.825], [1.002, 10.243, 13.574], [2.467, 2.821, 7.272], [5.47, 8.047, 7.205], [5.261, 2.635, 6.696], [6.833, 2.601, 11.371], [9.355, 0.16, 6.461], [1.267, 4.969, 6.476], [10.402, 2.577, 6.386], [9.43, 6.233, 8.862], [3.481, 10.419, 5.676], [10.253, 1.352, 8.636], [1.712, 10.263, 9.443], [5.533, 6.562, 9.257], [2.72, 5.62, 6.155], [3.922, 4.768, 12.588], [8.901, 3.751, 10.159], [5.994, 1.761, 9.065], [5.811, 7.364, 11.84], [2.918, 2.274, 11.668], [7.583, 8.795, 5.876], [6.082, 9.27, 6.341], [5.807, 1.587, 10.645], [8.3, 0.065, 14.843], [9.206, 7.755, 9.442], [2.229, 6.995, 5.391], [10.329, 0.587, 11.277], [9.071, 9.065, 6.532], [2.196, 9.582, 5.106], [0.755, 3.317, 16.536], [1.453, 8.596, 7.431], [3.56, 4.339, 5.488], [7.98, 8.162, 10.443], [3.37, 10.364, 7.317], [0.026, 7.994, 10.364], [4.518, 7.212, 8.214], [3.714, 2.834, 6.175], [8.896, 0.569, 13.395], [0.168, 5.434, 10.941], [10.468, 0.804, 12.927], [7.793, 3.88, 11.32], [3.771, 6.198, 13.404], [0.702, 0.95, 9.945], [4.504, 5.187, 11.146], [3.457, 1.497, 5.245], [0.207, 9.83, 22.867], [3.711, 2.056, 23.075], [2.46, 4.003, 14.851], [2.11, 0.577, 20.961], [9.008, 8.78, 21.259], [7.21, 0.584, 24.456], [5.346, 3.76, 21.244], [7.206, 9.83, 22.869], [5.44, 8.554, 21.172], [9.959, 6.877, 16.027], [3.15, 3.616, 18.942], [5.458, 6.991, 24.887], [1.905, 2.023, 19.58], [3.709, 0.583, 24.455], [6.789, 4.198, 17.439], [7.242, 4.33, 20.712], [2.841, 3.881, 16.81], [1.958, 8.422, 23.352], [8.958, 3.175, 23.371], [8.956, 4.549, 24.841], [1.959, 1.734, 24.891], [10.334, 5.261, 17.002], [5.458, 8.421, 23.351], [0.359, 9.893, 20.811], [3.126, 10.404, 17.327], [5.984, 1.176, 18.64], [7.159, 9.572, 20.681], [3.53, 4.64, 20.678], [3.869, 10.022, 20.717], [7.207, 5.841, 24.466], [3.707, 5.841, 24.466], [5.67, 0.527, 20.646], [8.957, 6.99, 24.887], [5.456, 9.795, 24.818], [8.396, 3.967, 12.807], [1.956, 4.549, 24.84], [5.459, 3.173, 23.372], [3.825, 0.988, 19.049], [1.914, 5.844, 17.111], [1.962, 3.326, 21.26], [0.208, 5.84, 24.465], [6.458, 5.372, 19.158], [3.706, 4.581, 22.886], [0.209, 0.584, 24.455], [10.323, 1.03, 19.855], [3.573, 1.989, 16.472], [2.025, 8.614, 21.182], [0.207, 4.582, 22.885], [5.458, 4.549, 24.84], [7.208, 4.583, 22.885], [2.017, 8.688, 17.172], [0.208, 2.059, 23.076], [8.961, 9.794, 24.82], [1.957, 6.99, 24.885], [3.174, 1.349, 12.988], [3.708, 7.304, 23.07], [0.207, 7.304, 23.068], [8.958, 8.42, 23.352], [8.97, 3.366, 21.26], [10.263, 6.092, 18.901], [1.96, 3.173, 23.372], [8.959, 1.733, 24.893], [7.208, 7.304, 23.069], [7.21, 2.059, 23.077], [0.376, 3.426, 19.124], [7.508, 8.0, 19.328], [0.002, 4.682, 20.665], [5.461, 1.733, 24.894], [1.959, 9.796, 24.82], [1.739, 5.804, 20.751], [3.672, 8.939, 19.028], [3.703, 9.829, 22.867], [6.715, 6.282, 16.851], [0.411, 2.267, 13.449], [5.062, 4.075, 13.528], [5.353, 10.044, 17.246], [7.656, 0.208, 19.055], [7.177, 4.044, 15.215], [1.96, 7.539, 14.567], [9.13, 7.354, 19.787], [2.753, 10.289, 13.674], [8.769, 5.885, 20.802], [4.805, 4.395, 16.41], [6.995, 2.915, 19.187], [1.454, 0.962, 17.867], [9.638, 1.833, 17.905], [3.466, 8.907, 12.886], [3.713, 10.222, 15.237], [9.882, 4.506, 14.839], [3.948, 6.273, 19.539], [1.934, 7.368, 19.213], [5.428, 9.695, 15.47], [2.477, 7.322, 16.178], [7.949, 6.228, 14.197], [0.808, 3.405, 14.676], [0.036, 8.516, 19.384], [9.307, 7.42, 14.505], [7.072, 8.967, 12.195], [5.675, 6.247, 14.98], [6.261, 2.247, 16.901], [8.485, 8.963, 14.681], [5.126, 2.467, 15.026], [5.56, 7.33, 18.454], [5.861, 8.297, 14.506], [4.308, 2.116, 10.87]]}, "structure_after_r2SCAN": {"cell_angstrom": [10.5, 10.5, 30.0], "elements": "Si O O O O Si O Si O O O O O O O O Si O O O O Si Si O Si Si Si Si O O O O O O O O O Si O O O Si Si O O O Si O Si Si Si Si O O Si O O O O O O O Si Si O O Si Si O Si O O O O O O O Hf O O O O O O Hf Hf Hf Hf Hf Hf Hf O O Hf Hf Hf Hf Hf Hf Hf Hf Hf Hf O O O O O Hf O O O Hf O O Hf O O O O O O O O O O O O O Hf O O Hf O O O O O Hf O O O O O O O O O O O O Al Al O O O O Ce O O O O Ce Al Al O Al O Al Ce Ce O O Ce Ce O O", "tags": "000001100110010111111111100010001000000110111110011101001001010011111110221112121112121112222121111112212212211121221112221222122211222211122112111111111111111111111111111111111", "positions_angstrom": [[9.438, 1.567, 7.242], [3.667, 6.087, 7.401], [10.252, 8.343, 5.622], [7.912, 2.169, 7.395], [0.241, 3.894, 8.523], [0.292, 6.888, 11.527], [8.666, 3.942, 17.321], [0.986, 3.529, 7.15], [6.335, 0.138, 7.156], [7.011, 5.223, 10.972], [6.035, 0.079, 11.222], [3.45, 8.221, 8.925], [4.907, 9.695, 5.265], [1.668, 2.015, 10.562], [9.073, 8.654, 8.121], [2.615, 3.774, 12.119], [2.694, 7.473, 13.046], [6.537, 0.284, 14.63], [9.934, 7.238, 12.832], [8.867, 0.703, 15.998], [1.872, 6.947, 11.784], [5.686, 6.075, 10.738], [8.311, 4.585, 14.131], [4.144, 7.155, 16.317], [9.912, 4.824, 9.556], [6.342, 1.71, 7.512], [2.511, 9.424, 8.335], [1.383, 8.343, 5.825], [0.908, 10.212, 13.49], [2.467, 2.821, 7.272], [5.47, 8.047, 7.205], [5.261, 2.635, 6.696], [6.779, 2.557, 11.369], [9.355, 0.16, 6.461], [1.267, 4.969, 6.476], [10.402, 2.577, 6.386], [9.43, 6.233, 8.862], [3.481, 10.419, 5.676], [10.253, 1.352, 8.636], [1.704, 10.236, 9.454], [5.554, 6.542, 9.222], [2.72, 5.62, 6.155], [3.834, 4.741, 12.478], [8.802, 3.731, 10.04], [5.972, 1.756, 9.058], [5.729, 7.288, 11.808], [2.859, 2.244, 11.626], [7.583, 8.795, 5.876], [6.082, 9.27, 6.341], [5.751, 1.566, 10.618], [8.19, -0.002, 14.716], [9.179, 7.742, 9.424], [2.229, 6.995, 5.391], [10.244, 0.542, 11.209], [9.071, 9.065, 6.532], [2.196, 9.582, 5.106], [0.699, 3.256, 16.395], [1.453, 8.596, 7.431], [3.56, 4.339, 5.488], [7.925, 8.103, 10.414], [3.37, 10.364, 7.317], [-0.022, 7.986, 10.363], [4.518, 7.212, 8.214], [3.714, 2.834, 6.175], [8.797, 0.539, 13.295], [0.078, 5.374, 10.936], [10.376, 0.771, 12.843], [7.746, 3.825, 11.247], [3.703, 6.17, 13.298], [0.668, 0.908, 9.918], [4.406, 5.15, 11.03], [3.457, 1.497, 5.245], [0.042, 9.744, 22.669], [3.547, 1.97, 22.877], [2.376, 4.019, 14.707], [1.961, 0.494, 20.763], [8.858, 8.69, 21.061], [7.045, 0.498, 24.258], [5.189, 3.68, 21.045], [7.041, 9.744, 22.671], [5.294, 8.471, 20.964], [9.836, 6.821, 15.957], [3.01, 3.549, 18.759], [5.293, 6.905, 24.689], [1.781, 1.952, 19.396], [3.545, 0.496, 24.256], [6.681, 4.121, 17.262], [7.088, 4.259, 20.533], [2.764, 3.859, 16.659], [1.794, 8.335, 23.154], [8.794, 3.088, 23.173], [8.792, 4.462, 24.642], [1.795, 1.648, 24.693], [10.236, 5.175, 16.872], [5.294, 8.335, 23.153], [0.216, 9.811, 20.626], [2.988, 10.329, 17.174], [5.851, 1.112, 18.471], [7.012, 9.494, 20.494], [3.376, 4.572, 20.501], [3.723, 9.948, 20.532], [7.043, 5.755, 24.268], [3.543, 5.755, 24.267], [5.524, 0.438, 20.452], [8.793, 6.904, 24.688], [5.292, 9.709, 24.62], [8.431, 3.903, 12.696], [1.792, 4.462, 24.642], [5.295, 3.087, 23.174], [3.687, 0.94, 18.867], [1.817, 5.795, 16.967], [1.811, 3.242, 21.063], [0.043, 5.754, 24.266], [6.321, 5.305, 18.974], [3.542, 4.495, 22.688], [0.044, 0.498, 24.256], [10.186, 0.966, 19.69], [3.46, 1.946, 16.274], [1.866, 8.534, 20.983], [0.043, 4.496, 22.687], [5.293, 4.463, 24.642], [7.044, 4.497, 22.687], [1.892, 8.622, 16.995], [0.044, 1.973, 22.878], [8.796, 9.707, 24.621], [1.792, 6.904, 24.687], [3.121, 1.332, 12.963], [3.544, 7.218, 22.872], [0.043, 7.218, 22.87], [8.794, 8.334, 23.154], [8.81, 3.286, 21.046], [10.14, 6.023, 18.758], [1.796, 3.087, 23.173], [8.795, 1.647, 24.695], [7.043, 7.218, 22.87], [7.046, 1.973, 22.879], [0.241, 3.361, 18.937], [7.364, 7.943, 19.128], [-0.151, 4.611, 20.486], [5.297, 1.647, 24.696], [1.795, 9.71, 24.622], [1.598, 5.723, 20.576], [3.529, 8.882, 18.842], [3.539, 9.743, 22.668], [6.62, 6.197, 16.679], [0.322, 2.229, 13.356], [4.989, 4.054, 13.402], [5.243, 9.984, 17.098], [7.537, 0.176, 18.892], [7.108, 3.974, 15.054], [1.87, 7.496, 14.419], [8.986, 7.296, 19.602], [2.652, 10.244, 13.566], [8.61, 5.822, 20.614], [4.724, 4.32, 16.242], [6.84, 2.85, 18.999], [1.314, 0.882, 17.69], [9.496, 1.753, 17.784], [3.362, 8.886, 12.737], [3.617, 10.145, 15.106], [9.814, 4.477, 14.746], [3.809, 6.188, 19.349], [1.789, 7.297, 19.033], [5.325, 9.623, 15.343], [2.379, 7.259, 16.023], [7.88, 6.172, 14.058], [0.738, 3.379, 14.554], [-0.12, 8.46, 19.184], [9.229, 7.359, 14.423], [6.976, 8.915, 12.131], [5.611, 6.172, 14.794], [6.167, 2.162, 16.713], [8.379, 8.899, 14.533], [5.009, 2.378, 14.86], [5.422, 7.232, 18.269], [5.77, 8.253, 14.364], [4.254, 2.091, 10.844]]}, "run_times": ["melt and quench of 2 cells with the learned potential PET-MAD, 64 runs (177 atoms): 2,208 to 4,843 s each on 4 vCPUs (AMD EPYC, Intel Xeon).", "r²SCAN relaxation, 127 runs (177 atoms): 506 to 12,526 s each on 16 vCPUs (AMD EPYC, Intel Xeon).", "HSE06 single point, 4 runs (177 atoms): 598 to 713 s each on 16 vCPUs (AMD EPYC).", "r²SCAN relaxation, with no result as it passed its time limit: 21,604 s on 16 vCPUs (AMD EPYC)."]}